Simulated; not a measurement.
{"formula": "Na3IBr2", "space_group": "Immm", "property": "Bader charges", "method": {"name": "r²SCAN+rVV10, with Bader's analysis of the density", "program": "our DFT code", "known_error": "In our tests on over 100 crystals, our DFT code's and VASP's mean charges of an element differed by 0.01 e in the median, and by about 0.3 e at most, in perchlorates, where our DFT code's match a calculation with all the electrons."}, "notes": ["A Bader charge is not an oxidation state: in a salt it's usually smaller, and in an alloy it also counts how the atoms share the space.", "Our own script averages the atoms' charges, and gives any maximum of the density on a bond between two like atoms of a non-metal or metalloid to those atoms.", "The values leave out spin–orbit coupling.", "The remaining notes are on the crystal's structure and ground state.", "The gap of a halide in r²SCAN+rVV10 is typically 25 to 35% too narrow, by our tests.", "With spin–orbit coupling a gap in r²SCAN+rVV10 is usually too narrow, so it needn't be nearer the real one than the gap without."], "structure": {"cell": {"a": 4.29, "b": 6.098, "c": 12.873}, "sites": [["Na", "2a", 0, 0, 0], ["Na", "4i", 0, 0, 0.3204], ["I", "2d", 0.5, 0, 0.5], ["Br", "4j", 0.5, 0, 0.1656]], "relaxed_in": "r²SCAN+rVV10", "starting_structure": "a calculated one from the Alexandria database"}, "values": {"mean_charges_e": {"Na": 0.87, "I": -0.85, "Br": -0.88}, "mean_basin_volumes_Å3": {"Na": 9.8, "I": 51.8, "Br": 43.6}}, "ground_state": {"method": "r²SCAN+rVV10", "program": "our DFT code", "energy_above_hull_meV_per_atom": 13, "magnetic_order": "none"}, "run_times": {"this_property": ["Our DFT code, r²SCAN+rVV10 single point with Bader charges (6 atoms, 240 k-points): 16 s on 4 vCPUs (Intel Xeon)."]}}